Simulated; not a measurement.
{"reaction": "[Fe(H₂O)₆]²⁺ + H₃SiO₄⁻ ⇌ [Fe(H₃SiO₄)(H₂O)₅]⁺ + H₂O", "what": "Binding of H₃SiO₄⁻, to give Fe(II) with 1 × silicate, at a net charge of +1", "ligand": {"name": "silicate", "as_a_neutral_molecule": "H₄SiO₄", "SMILES_without_its_movable_protons,_and_with_its_donors_numbered": "[O-:1][Si]([O-:2])([O-:3])[O-:4]"}, "about": "An equilibrium in water at 25 °C and infinite dilution, of the sort that decides what wet etches, cleans and polishes dissolve and keep in solution. A complex here has one central atom, and is given in its lowest form found, with whatever number of bound waters that has. Ions and ligands are crossed to fill series, so many of these species would really precipitate, polymerise or react further, or form too slowly to be seen, and none of that is considered.", "series": ["Binding of H₃SiO₄⁻, to give M(II) with 1 × silicate, at a net charge of +1", "Binding of L, with a charge of −1, to give Fe(II) with 1 × L, at a net charge of +1", "Binding of H₃SiO₄⁻, to give Fe(II) with n × silicate, at a net charge of +2 − n"], "method": {"solvent": "There are two models of the water, both inside a continuum. The fuller one gives each solute 12 explicit outer waters, beyond any that are bound to its centre. The other has no outer waters. The continuum has no hydrogen bonds, and hydrates small or highly charged ions too weakly, so without outer waters a reaction that neutralises charge is often too favourable by many powers of ten.", "structures": "The learned potential OrbMol-v2, with a cheap continuum and corrections from DFT, searched the number of bound waters, the donors, the protons' places, the shape and the conformation. The lowest forms were then relaxed in B3LYP-D4 by PySCF, in C-PCM water with SMD's radii, with def2-SVP on H to F, def2-TZVP on heavier atoms (less the main groups' f functions), and diffuse functions on N, chalcogens and halogens. They were ranked by their free energy in ωB97M-V, the main method, less 8 kJ/mol for each bound water, which is our estimate of its gain from outer waters. The lowest was given outer waters, as were any close second and any likely form with one or two more bound waters, which may last only among outer ones. The lowest of those was then taken, by that method and the potential's vibrations, or by DFT's own where those were in doubt. It's used in every method. The model with no outer waters uses the form from which that cluster was begun, which needn't be its own lowest. Except under its clusters, a species is described below as it is with no outer waters.", "outer_waters": "The learned potential searched about 250 arrangements of the outer waters on that form, and B3LYP-D4 relaxed the whole of the likeliest cluster in which the solute keeps its protons and ligands. Its vibrations are from one-sided differences of DFT's forces, less the potential's estimate of their anharmonic error. A solute X has the chemical potential of X(H₂O)₁₂, less that of (H₂O)₁₂ at a twelfth of the liquid's concentration. One minimum so stands for the liquid's many arrangements. Bound waters may come off as it relaxes, which leaves more than 12 outer ones, and those further ones are subtracted at water's own chemical potential. The solute's conformation isn't searched again among the waters, so it may keep an inner hydrogen bond that they would really open. A free ligand, or an ion with only water's ligands, usually has the mean of two or three independent searches. Any CCSD(T) value with outer waters is ωB97M-V's, plus what CCSD(T) changes in the reaction without them, in which each proton is for this counted as H₃O⁺ less H₂O. There is none if a species has another form among the waters.", "free_energies": "All methods share the terms for nuclear motion: a rigid rotor with B3LYP-D4's unscaled harmonic vibrations, from differences of its forces, with Grimme's free-rotor entropy for modes under about 100 cm⁻¹. Small imaginary wavenumbers, which waters' nearly free turns often give, count as real. The terms include the spin's multiplicity and the symmetry number, which for a complex and its clusters is that of its donors on the nearest ideal polyhedron, halved if it's chiral and its ligand isn't. A linear complex has the whole molecule's, if that is larger. Other forms, conformers and orbital degeneracy aren't counted. Solutes are at 1 mol/L, and water is the pure liquid.", "energies": "Final energies are single points by PySCF, in the def2-TZVPD basis with density fitting, in SMD's continuum of water at 25 °C, with SMD18's radii for Br and I and at least 2 Å for each metal. Elements past Kr have def2's scalar-relativistic core potentials, and there is no other relativity, no spin–orbit coupling and no counterpoise correction. The second continuum is C-PCM, with 1.2 times the van der Waals radii (1.32 Å for H, and at least 2.4 Å for metals) and no surface tensions. The values in a vacuum are on the same structures. There most ions with two or more negative charges don't bind their last electrons, which only the basis holds in. Open shells are unrestricted. Several fillings of the centre's open shell were tried where its levels lie close.", "water": "With outer waters, a water molecule's chemical potential is the step from (H₂O)₁₂ to (H₂O)₁₃, by the means of about 16 searches of each. Without them, it's that of one molecule in the continuum, at 55.34 mol/L.", "properties": "Charges, spins and Wiberg's bond orders are of ωB97M-V's orbitals in SMD, in intrinsic atomic orbitals that are built on the free atoms' Hartree–Fock orbitals. The frontier levels are that calculation's too, where the lowest empty one is often a diffuse state, and the dipole is about the centre of mass.", "tests": "Of 464 species that were searched again with twice the starts, 13 came out over 14 kJ/mol lower with outer waters, which is 2.5 powers of ten in a constant, and 13 as much higher. The largest fall was 25 kJ/mol. Of 925 searches of outer waters on ions that had several, 1 ended over 25 kJ/mol above their middle one, or the lower of two. Such a stray is left out, but wouldn't be noticed in a complex with a ligand, which nearly always has only one. In 189 reactions with no outer waters, ωB97M-V/def2-QZVPPD was 2.9 kJ/mol from the main method on average (4.2% of their free energies' mean size). In 189 reactions with no outer waters, ωB97M-V by Psi4 was 0.9 kJ/mol from the main method on average (1.3% of their free energies' mean size).", "runs": "The runs below include those on rival forms, whose warnings needn't apply to the forms that are used."}, "results": [{"model": "with 12 outer waters", "equation": "[Fe(H₂O)₆]²⁺ + H₃SiO₄⁻ ⇌ [Fe(H₃SiO₄)(H₂O)₅]⁺ + H₂O", "known_error": "Against 553 binding constants that were measured, or follow from measured constants, ωB97M-V's values with 12 outer waters were 2.5 powers of ten off on average (50% of their mean size), with a mean error of +1.8. The other methods' average misses were: PBE0-D3(BJ) 3.3, r²SCAN-D4 2.9, CCSD(T) 2.5 (on 131). Between like-charged cases that differ only in the ion or the ligand, the 2741 changes were off by 67% of their measured mean size, and 92% of the 1754 of a power of ten or more had the right sign. Within one oxidation state, the 2708 changes were off by 67% of their measured mean size, and 92% of the 1736 of a power of ten or more had the right sign. The check of ωB97M-V, whose marks were 2 powers of ten, 50% and 85%, was missed. For the 270 with a ligand that we class, like this one, as binding by one donor, the mean error was +0.3, with a standard deviation of 1.9. For the 137 with this case's charges, the mean error was +1.3, with a standard deviation of 2.0. For the 8 with this ion, the mean error was +4.6, with a standard deviation of 3.8. For the 5 with this ligand, the mean error was −0.6, with a standard deviation of 1.7.", "scatter": "Independent searches of one solute's outer waters scatter by about 6 kJ/mol, which here is a standard deviation of about 1.3 in the value.", "log₁₀ K of binding": {"ωB97M-V": 3.8, "PBE0-D3(BJ)": 3.0, "r²SCAN-D4": 3.4}, "agreement": "The 3 methods agree in sign, and span 0.8, or 21% of ωB97M-V's value. They share the structures and the model of the water, whose errors aren't in that spread."}, {"model": "with no outer waters", "equation": "[Fe(H₂O)₆]²⁺ + H₃SiO₄⁻ ⇌ [Fe(H₃SiO₄)(H₂O)₅]⁺ + H₂O", "known_error": "Against 553 binding constants that were measured, or follow from measured constants, ωB97M-V's values with no outer waters were 9.3 powers of ten off on average (185% of their mean size), with a mean error of +9.3. The other methods' average misses were: PBE0-D3(BJ) 10.0, r²SCAN-D4 10.1, LC-ωPBE-D3(BJ) 10.4, CCSD(T) 9.1 (on 188). Between like-charged cases that differ only in the ion or the ligand, the 2741 changes were off by 121% of their measured mean size, and 93% of the 1754 of a power of ten or more had the right sign. Within one oxidation state, the 2708 changes were off by 120% of their measured mean size, and 93% of the 1736 of a power of ten or more had the right sign. The check of ωB97M-V, whose marks were 2 powers of ten, 50% and 85%, was missed. For the 270 with a ligand that we class, like this one, as binding by one donor, the mean error was +6.9, with a standard deviation of 5.1. For the 137 with this case's charges, the mean error was +7.7, with a standard deviation of 4.2. For the 8 with this ion, the mean error was +8.9, with a standard deviation of 8.7. For the 5 with this ligand, the mean error was +8.7, with a standard deviation of 4.0.", "log₁₀ K of binding": {"ωB97M-V": 10.6, "PBE0-D3(BJ)": 11.2, "r²SCAN-D4": 11.9, "LC-ωPBE-D3(BJ)": 10.8}, "agreement": "The 4 methods agree in sign, and span 1.3, or 12% of ωB97M-V's value. They share the structures and the model of the water, whose errors aren't in that spread.", "in_another_continuum": {"ωB97M-V in C-PCM": 16.8}}], "free_energy's_parts_kJ_per_mol": {"ωB97M-V energy in a vacuum": -917.5, "ωB97M-V SMD solvation": 831.6, "B3LYP-D4 nuclear motion, with spin and symmetry": 25.3, "total with no outer waters": -60.5, "ωB97M-V change to the model with outer waters": 39.0, "total with 12 outer waters": -21.6}, "species": [{"species": "[Fe(H₂O)₆]²⁺", "spin": "quintet", "spins_tried": ["quintet"], "ωB97M-V_⟨S²⟩": 6.005, "coordination_number": 6, "shape": "octahedral", "bonds_to_the_centre": [{"donor": "H₂O", "B3LYP-D4_lengths_Å": [2.141, 2.148, 2.154, 2.154, 2.155, 2.157], "ωB97M-V_bond_orders": [0.17, 0.17, 0.16, 0.16, 0.16, 0.16]}], "ωB97M-V_charges_e": {"Fe": 1.45, "H₂O, on average": 0.09}, "ωB97M-V_spin_on_the_centre": 3.8, "most_positive_proton": {"on": "O", "ωB97M-V_charge_e": 0.437, "B3LYP-D4_bond_length_Å": 0.971}, "ωB97M-V_levels_eV": {"highest filled": -8.986, "lowest empty": 0.289}, "ωB97M-V_dipole_D": 6.34, "ωB97M-V_SMD_solvation_energy_kJ_per_mol": -913.9, "B3LYP-D4_zero_point_energy_kJ_per_mol": 380.4, "symmetry_number": 24, "searched": {"relaxations by the learned potential": 264, "constitutions ranked by DFT": 10, "forms that DFT began to relax": 6}, "other_forms": [{"form": "[Fe(H₂O)₅]²⁺", "spin": "quintet", "shape": "trigonal bipyramidal", "donors": {"H₂O": 5}, "free_energy_above_it_with_no_outer_waters_kJ_per_mol": {"ωB97M-V": 20.1, "PBE0-D3(BJ)": 16.0, "r²SCAN-D4": 21.0, "LC-ωPBE-D3(BJ)": 14.2}}], "its_clusters_with_outer_waters": [{"hydrogen_bonds_given_to_the_outer_waters": 12, "hydrogen_bonds_taken_from_them": 2, "ωB97M-V_charge_on_them_e": 0.67, "B3LYP-D4_bonds_to_the_centre_Å": {"H₂O": [2.131, 2.146, 2.166, 2.175, 2.197, 2.209]}, "ωB97M-V_chemical_potential_less_that_with_no_outer_waters_kJ_per_mol": -25.3}, {"hydrogen_bonds_given_to_the_outer_waters": 11, "hydrogen_bonds_taken_from_them": 3, "ωB97M-V_charge_on_them_e": 0.6, "B3LYP-D4_bonds_to_the_centre_Å": {"H₂O": [2.154, 2.155, 2.157, 2.172, 2.178, 2.193]}, "ωB97M-V_chemical_potential_less_that_with_no_outer_waters_kJ_per_mol": -16.6}, {"hydrogen_bonds_given_to_the_outer_waters": 12, "hydrogen_bonds_taken_from_them": 3, "ωB97M-V_charge_on_them_e": 0.61, "B3LYP-D4_bonds_to_the_centre_Å": {"H₂O": [2.089, 2.152, 2.157, 2.18, 2.237, 2.241]}, "ωB97M-V_chemical_potential_less_that_with_no_outer_waters_kJ_per_mol": -15.1}]}, {"species": "H₃SiO₄⁻", "spin": "singlet", "the_ligands'_movable_protons_are_on": {"O": 3}, "most_positive_proton": {"on": "O", "ωB97M-V_charge_e": 0.409, "B3LYP-D4_bond_length_Å": 0.968}, "ωB97M-V_most_negative_donor's_charge_e": -1.24, "ωB97M-V_levels_eV": {"highest filled": -9.673, "lowest empty": 0.75}, "ωB97M-V_dipole_D": 2.56, "ωB97M-V_SMD_solvation_energy_kJ_per_mol": -328.1, "B3LYP-D4_zero_point_energy_kJ_per_mol": 118.1, "symmetry_number": 3, "searched": {"relaxations by the learned potential": 176, "constitutions ranked by DFT": 1, "forms that DFT began to relax": 5}, "its_clusters_with_outer_waters": [{"hydrogen_bonds_given_to_the_outer_waters": 3, "hydrogen_bonds_taken_from_them": 6, "ωB97M-V_charge_on_them_e": -0.26, "ωB97M-V_chemical_potential_less_that_with_no_outer_waters_kJ_per_mol": -28.3}, {"hydrogen_bonds_given_to_the_outer_waters": 3, "hydrogen_bonds_taken_from_them": 6, "ωB97M-V_charge_on_them_e": -0.26, "ωB97M-V_chemical_potential_less_that_with_no_outer_waters_kJ_per_mol": -24.0}, {"hydrogen_bonds_given_to_the_outer_waters": 3, "hydrogen_bonds_taken_from_them": 6, "ωB97M-V_charge_on_them_e": -0.25, "ωB97M-V_chemical_potential_less_that_with_no_outer_waters_kJ_per_mol": -29.5}]}, {"species": "[Fe(H₃SiO₄)(H₂O)₅]⁺", "spin": "quintet", "spins_tried": ["quintet"], "ωB97M-V_⟨S²⟩": 6.006, "coordination_number": 6, "shape": "octahedral", "opposite_each_other": ["H₂O and H₂O", "H₂O and H₂O", "H₂O and O of H₃SiO₄"], "bonds_to_the_centre": [{"donor": "O of H₃SiO₄", "B3LYP-D4_lengths_Å": [1.969], "ωB97M-V_bond_orders": [0.3]}, {"donor": "H₂O", "B3LYP-D4_lengths_Å": [2.181, 2.184, 2.195, 2.241, 2.26], "ωB97M-V_bond_orders": [0.15, 0.15, 0.14, 0.13, 0.12]}], "ωB97M-V_charges_e": {"Fe": 1.42, "H₃SiO₄": -0.72, "H₂O, on average": 0.06}, "ωB97M-V_spin_on_the_centre": 3.78, "the_ligands'_movable_protons_are_on": {"O": 3}, "most_positive_proton": {"on": "O", "ωB97M-V_charge_e": 0.432, "B3LYP-D4_bond_length_Å": 0.971}, "ωB97M-V_levels_eV": {"highest filled": -8.456, "lowest empty": 0.374}, "ωB97M-V_dipole_D": 14.45, "ωB97M-V_SMD_solvation_energy_kJ_per_mol": -379.7, "B3LYP-D4_zero_point_energy_kJ_per_mol": 444.5, "symmetry_number": 4, "searched": {"relaxations by the learned potential": 660, "constitutions ranked by DFT": 51, "forms that DFT began to relax": 14}, "other_forms": [{"form": "[Fe(H₃SiO₄)(H₂O)₄]⁺", "spin": "quintet", "shape": "trigonal bipyramidal", "donors": {"O of H₃SiO₄": 1, "H₂O": 4}, "the_ligands'_movable_protons_are_on": {"O": 3}, "free_energy_above_it_with_no_outer_waters_kJ_per_mol": {"ωB97M-V": 4.9, "PBE0-D3(BJ)": 0.8, "r²SCAN-D4": 5.0, "LC-ωPBE-D3(BJ)": -1.6}}], "B3LYP-D4_harmonic_wavenumbers_cm⁻¹": "55i 33 69 70 82 91 109 119 121 122 130 138 144 176 186 196 210 221 235 258 272 280 280 306 310 323 327 329 330 360 375 381 388 467 486 499 505 512 531 737 753 785 802 821 848 876 906 1047 1569 1578 1583 1596 1601 3475 3517 3752 3758 3760 3803 3805 3806 3808 3811 3828 3834 3835", "B3LYP-D4_atoms_Å": "Fe 0.000 0.000 0.000; O -1.209 -0.157 -1.546; Si -2.455 0.747 -1.916; O -1.917 2.320 -2.005; O -3.261 0.362 -3.298; O -3.582 0.607 -0.707; O -0.021 -2.096 0.603; O -1.752 0.351 1.385; O 0.245 2.208 -0.290; O 1.192 0.374 1.792; O 1.838 -0.393 -1.133; H -2.559 0.472 0.836; H -0.470 2.479 -0.911; H 2.482 0.331 -1.185; H -0.458 -2.316 1.441; H 1.707 1.198 1.778; H -2.802 0.481 -4.144; H -4.391 1.138 -0.737; H -2.547 3.033 -2.188; H -1.673 1.167 1.904; H 0.821 -2.578 0.615; H 2.354 -1.176 -0.881; H 1.073 2.449 -0.733; H 1.825 -0.323 2.029", "its_clusters_with_outer_waters": [{"hydrogen_bonds_given_to_the_outer_waters": 11, "hydrogen_bonds_taken_from_them": 6, "ωB97M-V_charge_on_them_e": 0.31, "B3LYP-D4_bonds_to_the_centre_Å": {"O of H₃SiO₄": [1.984], "H₂O": [2.146, 2.182, 2.215, 2.264, 2.324]}, "ωB97M-V_chemical_potential_less_that_with_no_outer_waters_kJ_per_mol": -16.3}], "the_first_cluster's_B3LYP-D4_atoms_Å": "Fe 0.000 0.000 0.000; O -1.521 -0.749 -1.031; Si -3.057 -0.321 -1.004; O -3.157 1.321 -1.187; O -3.933 -1.052 -2.199; O -3.720 -0.748 0.443; O 1.093 -1.783 0.482; O -1.332 -0.153 1.898; O -0.770 2.112 -0.264; O 1.422 1.028 1.298; O 1.277 0.090 -1.808; H -2.259 -0.338 1.632; H -1.683 2.000 -0.629; H 2.016 0.722 -1.646; H 0.813 -2.328 1.241; H 0.917 1.681 1.829; H -3.503 -0.968 -3.089; H -4.664 -0.507 0.610; H -3.999 1.780 -0.922; H -1.329 0.737 2.307; H 1.366 -2.350 -0.270; H 1.667 -0.797 -1.981; H -0.268 2.637 -0.938; H 1.857 0.431 1.968; O -0.839 -2.647 -2.753; H -1.327 -3.456 -2.536; H -1.107 -1.977 -2.056; O -6.665 -1.195 -1.924; H -6.935 -2.126 -1.920; H -5.695 -1.209 -2.111; O -6.351 -0.006 0.492; H -7.016 -0.211 1.167; H -6.623 -0.486 -0.333; O -0.660 2.512 2.393; H -0.821 2.643 1.427; H -0.845 3.357 2.828; O -5.488 2.440 -0.423; H -5.909 1.652 -0.003; H -5.379 3.084 0.293; O -2.274 -0.838 -4.385; H -1.756 -1.591 -4.027; H -1.685 -0.069 -4.216; O -0.291 1.165 -3.805; H 0.224 1.146 -4.626; H 0.263 0.680 -3.147; O 1.754 -2.603 -2.029; H 2.369 -3.182 -2.504; H 0.850 -2.768 -2.403; O 0.147 -2.154 3.049; H -0.513 -1.474 2.774; H -0.277 -2.691 3.734; O 0.678 3.378 -2.192; H 0.395 2.738 -2.879; H 1.530 3.029 -1.855; O 2.824 2.113 -0.853; H 3.785 2.210 -0.772; H 2.494 1.833 0.032; O 2.396 -0.568 3.235; H 3.174 -1.089 2.981; H 1.653 -1.216 3.270"}], "run_times": ["a search by a learned potential (OrbMol-v2, with a cheap continuum), with single points by B3LYP-D4 in C-PCM water in PySCF, 3 runs (3 to 22 atoms): 18 to 228 s each on 8 vCPUs (AMD EPYC).", "relaxation of the likeliest forms by B3LYP-D4 in C-PCM water, in PySCF, 2 runs (19 to 22 atoms): 346 to 1,075 s each on 8 vCPUs (AMD EPYC).", "a search by a learned potential (OrbMol-v2, with a cheap continuum), with single points and forces by B3LYP-D4 in C-PCM water in PySCF (22 atoms): 222 s on 8 vCPUs (AMD EPYC).", "relaxation of the likeliest forms by B3LYP-D4 in C-PCM water, in PySCF, 2 runs (3 to 8 atoms): 17 to 177 s each on 4 vCPUs (AMD EPYC).", "vibrations by B3LYP-D4 in C-PCM water, in PySCF, 2 runs (3 to 8 atoms): 5 to 91 s each on 4 vCPUs (AMD EPYC).", "def2-TZVPD single points in PySCF, in four functionals in SMD water, and in ωB97M-V also in C-PCM and a vacuum, 17 runs (3 to 24 atoms): 11 to 1,367 s each on 4 vCPUs (AMD EPYC).", "vibrations by B3LYP-D4 in C-PCM water, in PySCF, 5 runs (16 to 24 atoms): 232 to 1,042 s each on 16 vCPUs (AMD EPYC).", "a search of outer waters by a learned potential (OrbMol-v2, with a cheap continuum), 7 runs (44 to 60 atoms): 600 to 1,541 s each on 32 vCPUs (AMD EPYC, Intel Xeon).", "relaxation with outer waters by B3LYP-D4 in C-PCM water, in PySCF, 6 runs (44 to 55 atoms): 348 to 2,263 s each on 16 vCPUs (AMD EPYC, Intel Xeon).", "vibrations with outer waters by B3LYP-D4 in C-PCM water, in PySCF, 17 runs (44 to 60 atoms): 1,371 to 2,398 s each on 32 vCPUs (AMD EPYC, Intel Xeon).", "def2-TZVPD single points in PySCF, in three functionals in SMD water, 6 runs (44 to 55 atoms): 546 to 1,349 s each on 16 vCPUs (AMD EPYC, Intel Xeon).", "a search by a learned potential (OrbMol-v2, with a cheap continuum), with single points by B3LYP-D4 in C-PCM water in PySCF (27 atoms): 350 s on 16 vCPUs (AMD EPYC).", "relaxation of the likeliest forms by B3LYP-D4 in C-PCM water, in PySCF, 3 runs (24 atoms): 354 to 2,935 s each on 16 vCPUs (AMD EPYC, Intel Xeon).", "a search by a learned potential (OrbMol-v2, with a cheap continuum), with single points and forces by B3LYP-D4 in C-PCM water in PySCF, 2 runs (27 atoms): 729 to 910 s each on 16 vCPUs (AMD EPYC).", "relaxation with outer waters by B3LYP-D4 in C-PCM water, in PySCF (60 atoms): 1,945 s on 32 vCPUs (AMD EPYC).", "def2-TZVPD single points in PySCF, in three functionals in SMD water (60 atoms): 1,286 s on 32 vCPUs (AMD EPYC)."]}